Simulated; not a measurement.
{"material": "Au₃In on InGaP₂(001)", "family": "metallic compounds on III–V and II–VI semiconductors", "design": {"semiconductor": "InGaP2", "face": "(001)", "contact": "Au3In"}, "name": "Au₃In on InGaP₂(001)", "semiconductor": "InGaP2", "semiconductor_face": "(001)", "contact": "Au3In", "contact_structure": "relaxed from COD 1510500", "contact_space_group": "Pmmn", "spin": "none, so any magnetic order is left out", "terminating_element": null, "segregated_element": null, "method": "Periodic cells of alternating semiconductor and contact, each with two interfaces and its own orientation of the contact, which takes the strain. The learned potential PET-MAD chose each cell's endings and arrangement. Our DFT code then relaxed all but the semiconductor's middle in r²SCAN (PAW, 480 eV). A barrier joins r²SCAN's Fermi level to the bulk's HSE06 band edges through the electrostatic potential in that middle, with spin–orbit coupling in the valence edge. It and the interface energy are means of the cell's two interfaces. The interface energy is against the bulk semiconductor and the strained contact, whose strain energy is the learned potential's, at the chemical potentials given, which are in the middle of any range that is left free, and against the pure element for any added atoms. That with no reservoir has each cell at the potentials that favour it least, of those that the two crystals allow with the difference between the two mixed elements held as given. A relaxation has settled once its forces are under 0.12 eV/Å and the next step promises under 0.03 eV, or once they are under 0.35 eV/Å and two steps have gained under 0.03 eV.", "check_against_measurements": {"summary": "This method failed its comparison with measurements on such contacts. Against 47 published barriers of cleanly laid contacts on III–V crystals, nearly all pure metals and two on an antimony-covered face, it was 0.30 eV off (root mean square), and 0.19 eV too low on average. The difference between two contacts on one crystal was 0.22 eV off, which is worse than the 0.17 eV of predicting none, though the difference between two semiconductors under one metal did beat that. These compounds, the ordered alloys and interface energies are unchecked. So these values are this method's, and aren't known to be a real contact's.", "properties": {}}, "notes": ["every interface is clean and at 0 K; the search lets the outer 3 to 4 Å of each crystal mix, which for a reactive metal can take up most or all of the contact, as that may be only 11 Å thick", "the search is short and can miss the lowest arrangement, and the barriers have no image lowering or band bending", "the k-mesh is shifted to leave out the zone's centre, so states at a band's very edge aren't sampled; a negative barrier means that the Fermi level lies in the band, and its size is rough", "VASP supplied the band edges' small steps from the k-mesh to the true extrema, and the spin–orbit shift", "the two mixed elements' chemical potentials differ as the energies of formation of InP and GaP do, or as nearly as the contact allows", "InGaP₂ is an ordered crystal, which stands for the alloy with equal parts"], "caution": "Some of these results are doubtful; see the notes after them.", "electron_barrier_eV": 1.03, "hole_barrier_eV": 0.71, "hse06_band_gap_eV": 1.73, "interface_energy_J_per_m2": 0.28, "interface_energy_with_no_reservoir_J_per_m2": 0.46, "values_are": "means over the cells", "cells_without_a_result": 0, "barrier_standard_error_eV": 0.08, "barrier_standard_error_is": "from the 0.14 eV by which such a contact's cells usually scatter", "chemical_potentials_against_the_elements_eV": {"In": -0.29, "Ga": -0.58, "P": -0.41, "Au": -0.1}, "cells": [{"contact_face": "(011)", "contact_strains_percent": [2.8, -3.2], "area_angstrom2": 112.1, "formula": "Au49Ga28In53P56", "electron_barrier_eV": 1.05, "hole_barrier_eV": 0.69, "interface_energy_J_per_m2": 0.3, "k_mesh": [4, 2, 1], "largest_force_eV_per_angstrom": 0.056, "relaxation_settled": true, "thickest_mixed_layer_angstrom": 0.0, "contact_atoms": 67, "contact_atoms_over_3.6_angstrom_from_the_semiconductors": 46, "structure_from_the_learned_potential": {"lattice_angstrom": [[4.002, 8.004, 0.0], [-12.006, 4.002, 0.0], [1.321, -0.795, 36.728]], "species": ["Au", "Au", "Au", "Au", "Au", "Au", "Au", "In", "In", "In", "In", "In", "In", "Au", "Au", "Au", "Au", "Au", "Au", "Au", "Au", "In", "In", "In", "In", "In", "In", "In", "P", "P", "P", "P", "P", "P", "P", "Ga", "Ga", "Ga", "Ga", "Ga", "Ga", "Ga", "P", "P", "P", "P", "P", "P", "P", "In", "In", "In", "In", "In", "In", "In", "P", "P", "P", "P", "P", "P", "P", "Ga", "Ga", "Ga", "Ga", "Ga", "Ga", "Ga", "P", "P", "P", "P", "P", "P", "P", "In", "In", "In", "In", "In", "In", "In", "P", "P", "P", "P", "P", "P", "P", "Ga", "Ga", "Ga", "Ga", "Ga", "Ga", "Ga", "P", "P", "P", "P", "P", "P", "P", "In", "In", "In", "In", "In", "In", "In", "P", "P", "P", "P", "P", "P", "P", "Ga", "Ga", "Ga", "Ga", "Ga", "Ga", "Ga", "P", "P", "P", "P", "P", "P", "P", "In", "In", "In", "In", "In", "In", "In", "Au", "Au", "Au", "Au", "Au", "Au", "Au", "Au", "In", "In", "In", "In", "In", "In", "Au", "Au", "Au", "Au", "Au", "Au", "Au", "Au", "Au", "Au", "Au", "Au", "Au", "Au", "Au", "Au", "Au", "In", "In", "In", "In", "In", "In", "Au", "Au", "Au", "Au", "Au", "Au", "Au", "Au", "Au"], "cartesian_positions_angstrom": [[2.726, 8.211, -14.582], [-6.491, 8.419, -14.506], [-3.936, 4.431, -14.07], [-1.561, 3.002, -14.394], [-6.328, 11.275, -14.475], [-3.72, 7.253, -14.044], [-8.918, 6.395, -13.458], [-6.104, 5.991, -13.102], [-8.505, 9.945, -13.148], [-3.797, 1.687, -12.984], [-3.758, 10.377, -12.717], [-0.267, 5.88, -12.623], [0.186, 1.934, -12.542], [-1.866, 8.044, -11.914], [2.156, 8.034, -11.785], [-5.429, 3.713, -11.703], [-2.287, 3.918, -11.739], [-9.811, 4.097, -11.786], [1.801, 4.163, -11.716], [-7.345, 7.994, -11.484], [-4.6, 8.002, -11.387], [-5.978, 5.815, -9.966], [-6.024, 10.055, -10.002], [-2.067, 5.981, -9.98], [-2.017, 1.95, -9.845], [-1.993, 9.868, -9.828], [-9.975, 6.1, -9.9], [1.976, 6.14, -9.842], [-7.966, 5.996, -8.365], [-4.045, 10.004, -8.35], [-4.016, 6.008, -8.343], [-7.984, 10.042, -8.344], [-0.068, 6.029, -8.345], [0.02, 2.022, -8.324], [-3.998, 1.971, -8.27], [-7.998, 3.998, -7.033], [-7.98, 8.022, -7.051], [-3.995, 4.012, -7.018], [-4.021, 8.009, -7.034], [0.018, 0.021, -7.014], [0.001, 4.029, -7.03], [-0.012, 7.98, -6.982], [-9.99, 4.004, -5.714], [-9.991, 8.007, -5.735], [-6.0, 4.003, -5.719], [-6.003, 8.003, -5.716], [2.009, 7.999, -5.71], [-1.995, 4.004, -5.714], [-2.023, 8.003, -5.707], [-6.003, 10.005, -4.164], [-10.005, 6.003, -4.164], [-6.003, 2.001, -4.164], [-6.003, 6.003, -4.164], [2.001, 6.003, -4.164], [-2.001, 2.001, -4.164], [-2.001, 6.003, -4.164], [-4.002, 10.005, -2.616], [-8.004, 6.003, -2.616], [-4.002, 2.001, -2.616], [-4.002, 6.003, -2.616], [-8.004, 10.005, -2.616], [0.0, 2.001, -2.616], [0.0, 6.003, -2.616], [-8.004, 4.002, -1.308], [-8.004, 8.004, -1.308], [-4.002, 4.002, -1.308], [-4.002, 8.004, -1.308], [0.0, 0.0, -1.308], [0.0, 4.002, -1.308], [0.0, 8.004, -1.308], [-10.005, 4.002, 0.0], [-10.005, 8.004, 0.0], [-6.003, 4.002, 0.0], [-6.003, 8.004, 0.0], [2.001, 8.004, 0.0], [-2.001, 4.002, 0.0], [-2.001, 8.004, 0.0], [-6.003, 10.005, 1.549], [-10.005, 6.003, 1.549], [-6.003, 2.001, 1.549], [-6.003, 6.003, 1.549], [2.001, 6.003, 1.549], [-2.001, 2.001, 1.549], [-2.001, 6.003, 1.549], [-4.002, 10.005, 3.098], [-8.004, 6.003, 3.098], [-4.002, 2.001, 3.098], [-4.002, 6.003, 3.098], [-8.004, 10.005, 3.098], [0.0, 2.001, 3.098], [0.0, 6.003, 3.098], [-8.004, 4.002, 4.406], [-8.004, 8.004, 4.406], [-4.002, 4.002, 4.406], [-4.002, 8.004, 4.406], [0.0, 0.0, 4.406], [0.0, 4.002, 4.406], [0.0, 8.004, 4.406], [-10.001, 3.988, 5.716], [-10.002, 7.997, 5.704], [-6.004, 3.999, 5.714], [-6.0, 7.994, 5.71], [2.004, 7.996, 5.707], [-2.006, 4.003, 5.709], [-2.003, 8.006, 5.711], [-2.013, 2.0, 7.25], [2.017, 5.994, 7.252], [-9.991, 5.997, 7.255], [-5.998, 6.001, 7.266], [-2.021, 6.006, 7.262], [-2.025, 10.003, 7.266], [-5.997, 9.987, 7.273], [0.0, 1.994, 8.776], [0.001, 6.008, 8.776], [-4.018, 2.007, 8.801], [-7.997, 9.947, 8.818], [-7.993, 5.987, 8.82], [-4.01, 6.025, 8.839], [-4.009, 9.981, 8.848], [0.033, 4.005, 10.061], [-7.999, 11.984, 10.054], [-0.025, 8.001, 10.085], [-4.012, 4.005, 10.11], [-8.002, 3.994, 10.134], [-7.988, 7.953, 10.168], [-4.023, 8.006, 10.198], [1.988, 7.977, 11.334], [-1.961, 4.04, 11.346], [-10.031, 3.996, 11.376], [-10.011, 7.933, 11.438], [-1.988, 7.994, 11.476], [-5.995, 4.015, 11.457], [-6.02, 7.979, 11.555], [-1.846, 2.004, 12.81], [1.965, 5.988, 12.905], [-2.023, 5.965, 13.025], [-5.943, 2.016, 13.027], [-6.132, 10.07, 13.03], [-10.144, 5.934, 13.04], [-5.947, 5.954, 13.15], [-3.696, 2.804, 14.656], [0.074, 5.882, 14.791], [-4.13, 10.618, 14.757], [-8.16, 10.622, 14.786], [-8.103, 5.531, 14.838], [-0.165, 1.542, 14.844], [-3.894, 5.683, 14.967], [-1.771, 9.216, 15.678], [1.194, 8.276, 15.576], [-8.544, 8.1, 15.61], [-6.039, 4.062, 16.132], [-1.476, 3.866, 16.093], [-10.156, 3.998, 16.238], [-4.388, 8.176, 16.131], [-1.718, 6.639, 16.778], [1.293, 2.844, 16.826], [-6.592, 6.662, 17.205], [2.651, 6.535, 17.409], [-3.841, 2.602, 17.617], [-6.559, 9.521, 17.46], [-1.115, 1.429, 17.617], [-4.005, 5.388, 17.854], [-8.786, 5.172, 18.404], [0.249, 5.086, 18.281], [-2.362, 9.062, 18.398], [-8.868, 8.014, 18.63], [0.325, 7.914, 18.399], [-6.233, 3.914, 18.958], [-7.293, 11.746, 19.23], [-1.987, 3.659, 19.561], [-4.813, 7.733, 19.271], [0.721, 2.616, 19.67], [-1.922, 6.509, 19.737], [-4.65, 10.554, 19.41], [2.143, 6.083, 20.361], [-4.303, 2.211, 20.516], [-7.111, 6.278, 20.454], [-1.789, 0.855, 20.338], [-4.281, 5.189, 20.718], [-7.104, 9.13, 20.545], [-9.62, 5.077, 21.327], [-0.147, 4.866, 21.527], [-2.76, 8.855, 21.223], [0.001, 7.685, 21.772], [-6.371, 3.543, 21.919], [-9.377, 7.858, 22.102]]}, "structure_relaxed_in_r2scan": {"lattice_angstrom": [[4.002, 8.004, 0.0], [-12.006, 4.002, 0.0], [1.362, -0.787, 36.698]], "species": ["Au", "Au", "Au", "Au", "Au", "Au", "Au", "In", "In", "In", "In", "In", "In", "Au", "Au", "Au", "Au", "Au", "Au", "Au", "Au", "In", "In", "In", "In", "In", "In", "In", "P", "P", "P", "P", "P", "P", "P", "Ga", "Ga", "Ga", "Ga", "Ga", "Ga", "Ga", "P", "P", "P", "P", "P", "P", "P", "In", "In", "In", "In", "In", "In", "In", "P", "P", "P", "P", "P", "P", "P", "Ga", "Ga", "Ga", "Ga", "Ga", "Ga", "Ga", "P", "P", "P", "P", "P", "P", "P", "In", "In", "In", "In", "In", "In", "In", "P", "P", "P", "P", "P", "P", "P", "Ga", "Ga", "Ga", "Ga", "Ga", "Ga", "Ga", "P", "P", "P", "P", "P", "P", "P", "In", "In", "In", "In", "In", "In", "In", "P", "P", "P", "P", "P", "P", "P", "Ga", "Ga", "Ga", "Ga", "Ga", "Ga", "Ga", "P", "P", "P", "P", "P", "P", "P", "In", "In", "In", "In", "In", "In", "In", "Au", "Au", "Au", "Au", "Au", "Au", "Au", "Au", "In", "In", "In", "In", "In", "In", "Au", "Au", "Au", "Au", "Au", "Au", "Au", "Au", "Au", "Au", "Au", "Au", "Au", "Au", "Au", "Au", "Au", "In", "In", "In", "In", "In", "In", "Au", "Au", "Au", "Au", "Au", "Au", "Au", "Au", "Au"], "cartesian_positions_angstrom": [[2.7, 8.213, -14.563], [-6.512, 8.427, -14.54], [-3.925, 4.45, -14.04], [-1.572, 3.0, -14.393], [-6.442, 11.261, -14.518], [-3.787, 7.284, -14.083], [-8.933, 6.468, -13.493], [-6.138, 5.952, -13.09], [-8.541, 9.958, -13.124], [-3.801, 1.659, -13.026], [-3.706, 10.326, -12.722], [-0.29, 5.846, -12.58], [0.18, 1.956, -12.517], [-1.901, 8.036, -11.925], [2.142, 8.041, -11.779], [-5.394, 3.703, -11.686], [-2.318, 3.92, -11.722], [-9.789, 4.093, -11.833], [1.819, 4.162, -11.667], [-7.347, 7.994, -11.53], [-4.634, 8.004, -11.434], [-5.984, 5.843, -9.969], [-6.001, 10.06, -10.028], [-2.057, 5.991, -9.978], [-2.012, 1.956, -9.847], [-1.98, 9.878, -9.819], [-9.975, 6.078, -9.902], [1.985, 6.158, -9.821], [-7.964, 5.985, -8.358], [-4.038, 9.998, -8.347], [-4.014, 5.997, -8.346], [-7.957, 10.045, -8.352], [-0.062, 6.024, -8.335], [0.022, 2.009, -8.322], [-3.989, 1.96, -8.259], [-7.994, 3.993, -7.03], [-7.98, 8.016, -7.057], [-3.992, 4.001, -7.016], [-4.021, 8.003, -7.034], [0.022, 0.013, -7.012], [0.015, 4.017, -7.035], [-0.01, 7.974, -6.974], [-9.986, 4.004, -5.71], [-9.984, 8.009, -5.733], [-5.997, 4.004, -5.717], [-6.006, 8.003, -5.716], [2.013, 7.997, -5.707], [-1.986, 4.004, -5.716], [-2.026, 8.003, -5.705], [-6.003, 10.005, -4.164], [-10.005, 6.003, -4.164], [-6.003, 2.001, -4.164], [-6.003, 6.003, -4.164], [2.001, 6.003, -4.164], [-2.001, 2.001, -4.164], [-2.001, 6.003, -4.164], [-4.002, 10.005, -2.616], [-8.004, 6.003, -2.616], [-4.002, 2.001, -2.616], [-4.002, 6.003, -2.616], [-8.004, 10.005, -2.616], [0.0, 2.001, -2.616], [0.0, 6.003, -2.616], [-8.004, 4.002, -1.308], [-8.004, 8.004, -1.308], [-4.002, 4.002, -1.308], [-4.002, 8.004, -1.308], [0.0, 0.0, -1.308], [0.0, 4.002, -1.308], [0.0, 8.004, -1.308], [-10.005, 4.002, 0.0], [-10.005, 8.004, 0.0], [-6.003, 4.002, 0.0], [-6.003, 8.004, 0.0], [2.001, 8.004, 0.0], [-2.001, 4.002, 0.0], [-2.001, 8.004, 0.0], [-6.003, 10.005, 1.549], [-10.005, 6.003, 1.549], [-6.003, 2.001, 1.549], [-6.003, 6.003, 1.549], [2.001, 6.003, 1.549], [-2.001, 2.001, 1.549], [-2.001, 6.003, 1.549], [-4.002, 10.005, 3.098], [-8.004, 6.003, 3.098], [-4.002, 2.001, 3.098], [-4.002, 6.003, 3.098], [-8.004, 10.005, 3.098], [0.0, 2.001, 3.098], [0.0, 6.003, 3.098], [-8.004, 4.002, 4.406], [-8.004, 8.004, 4.406], [-4.002, 4.002, 4.406], [-4.002, 8.004, 4.406], [0.0, 0.0, 4.406], [0.0, 4.002, 4.406], [0.0, 8.004, 4.406], [-10.003, 3.99, 5.718], [-10.004, 7.998, 5.708], [-6.006, 3.999, 5.717], [-6.001, 8.001, 5.711], [2.002, 8.003, 5.71], [-2.01, 4.006, 5.712], [-2.005, 8.003, 5.712], [-2.018, 2.002, 7.257], [2.016, 5.997, 7.254], [-9.994, 5.997, 7.261], [-6.002, 6.005, 7.266], [-2.023, 6.004, 7.267], [-2.026, 9.999, 7.268], [-6.0, 9.991, 7.278], [-0.007, 1.998, 8.782], [0.0, 6.01, 8.779], [-4.025, 2.003, 8.81], [-8.003, 9.956, 8.822], [-7.995, 5.991, 8.82], [-4.016, 6.024, 8.838], [-4.008, 9.986, 8.849], [0.023, 4.01, 10.07], [-8.003, 11.987, 10.067], [-0.032, 7.996, 10.098], [-4.018, 4.007, 10.113], [-8.009, 3.997, 10.133], [-7.994, 7.961, 10.172], [-4.037, 8.005, 10.198], [1.98, 7.978, 11.351], [-1.974, 4.041, 11.354], [-10.03, 3.997, 11.375], [-10.025, 7.942, 11.44], [-2.005, 7.992, 11.484], [-6.003, 4.031, 11.454], [-6.03, 7.988, 11.554], [-1.843, 2.011, 12.832], [1.979, 5.982, 12.924], [-2.032, 5.959, 13.044], [-5.952, 2.028, 13.005], [-6.106, 10.076, 13.043], [-10.136, 5.93, 13.041], [-5.946, 5.973, 13.152], [-3.695, 2.816, 14.694], [0.053, 5.855, 14.797], [-4.094, 10.634, 14.779], [-8.154, 10.625, 14.785], [-8.091, 5.546, 14.844], [-0.152, 1.551, 14.873], [-3.936, 5.693, 14.991], [-1.728, 9.176, 15.604], [1.216, 8.249, 15.554], [-8.579, 8.11, 15.677], [-6.068, 4.037, 16.217], [-1.48, 3.856, 16.127], [-10.139, 3.975, 16.227], [-4.366, 8.208, 16.197], [-1.802, 6.621, 16.745], [1.305, 2.771, 16.88], [-6.562, 6.704, 17.197], [2.668, 6.495, 17.434], [-3.803, 2.648, 17.66], [-6.618, 9.527, 17.461], [-1.13, 1.403, 17.616], [-4.064, 5.393, 17.913], [-8.69, 5.153, 18.36], [0.226, 5.084, 18.2], [-2.304, 9.105, 18.318], [-8.904, 7.962, 18.706], [0.311, 7.896, 18.289], [-6.219, 3.87, 19.064], [-7.266, 11.809, 19.228], [-1.95, 3.69, 19.616], [-4.756, 7.76, 19.252], [0.689, 2.645, 19.664], [-1.917, 6.533, 19.696], [-4.666, 10.553, 19.325], [2.174, 6.079, 20.372], [-4.268, 2.273, 20.55], [-7.059, 6.289, 20.412], [-1.84, 0.825, 20.296], [-4.283, 5.185, 20.76], [-7.082, 9.145, 20.493], [-9.618, 5.11, 21.301], [-0.112, 4.9, 21.555], [-2.735, 8.911, 21.129], [-0.037, 7.718, 21.73], [-6.445, 3.519, 22.015], [-9.344, 7.852, 22.15]]}}, {"contact_face": "(111)", "contact_strains_percent": [4.7, -5.9], "area_angstrom2": 96.1, "formula": "Au46Ga24In47P48", "electron_barrier_eV": 1.02, "hole_barrier_eV": 0.71, "interface_energy_J_per_m2": 0.28, "k_mesh": [4, 2, 1], "largest_force_eV_per_angstrom": 0.058, "relaxation_settled": true, "thickest_mixed_layer_angstrom": 0.9, "contact_atoms": 62, "contact_atoms_over_3.6_angstrom_from_the_semiconductors": 39, "structure_from_the_learned_potential": {"lattice_angstrom": [[8.004, 0.0, 0.0], [0.0, 12.006, 0.0], [-2.94, 2.444, 37.928]], "species": ["Au", "Au", "Au", "In", "Au", "In", "In", "Au", "In", "Au", "Au", "Au", "Au", "Au", "Au", "Au", "In", "In", "In", "In", "In", "In", "P", "P", "P", "P", "P", "P", "Ga", "Ga", "Ga", "Ga", "Ga", "Ga", "P", "P", "P", "P", "P", "P", "In", "In", "In", "In", "In", "In", "P", "P", "P", "P", "P", "P", "Ga", "Ga", "Ga", "Ga", "Ga", "Ga", "P", "P", "P", "P", "P", "P", "In", "In", "In", "In", "In", "In", "P", "P", "P", "P", "P", "P", "Ga", "Ga", "Ga", "Ga", "Ga", "Ga", "P", "P", "P", "P", "P", "P", "In", "In", "In", "In", "In", "In", "P", "P", "P", "P", "P", "P", "Ga", "Ga", "Ga", "Ga", "Ga", "Ga", "P", "P", "P", "P", "P", "P", "In", "In", "In", "In", "In", "In", "Au", "Au", "Au", "Au", "Au", "Au", "Au", "In", "In", "In", "In", "Au", "In", "Au", "Au", "Au", "Au", "Au", "Au", "Au", "Au", "In", "In", "Au", "Au", "Au", "Au", "In", "In", "Au", "Au", "Au", "Au", "Au", "Au", "Au", "Au", "In", "In", "Au", "Au", "Au", "Au", "In", "In", "Au", "Au"], "cartesian_positions_angstrom": [[2.715, 6.644, -14.314], [6.816, 12.125, -14.545], [5.166, 2.071, -13.385], [3.389, 4.085, -13.024], [0.26, 2.065, -13.143], [0.263, 6.011, -13.072], [0.05, 9.936, -13.146], [4.732, 9.267, -12.401], [3.812, 11.843, -12.566], [4.663, 6.469, -12.304], [2.074, 8.026, -11.865], [6.296, 4.089, -11.798], [7.039, 7.945, -11.536], [1.186, 3.959, -11.432], [1.301, 0.012, -11.592], [6.472, 0.036, -11.702], [6.005, 10.044, -9.93], [1.997, 6.071, -9.944], [1.96, 9.941, -9.949], [6.01, 5.934, -9.853], [6.101, 2.097, -9.972], [2.031, 1.96, -9.85], [3.981, 10.014, -8.38], [4.083, 2.003, -8.388], [3.981, 6.008, -8.341], [7.992, 9.992, -8.319], [0.016, 6.03, -8.307], [0.014, 2.004, -8.29], [0.003, -0.009, -7.014], [0.02, 4.013, -7.008], [-0.018, 8.016, -6.998], [4.018, 12.004, -7.05], [4.007, 3.999, -7.039], [3.994, 8.022, -7.039], [6.001, -0.004, -5.716], [6.006, 4.002, -5.72], [5.98, 8.006, -5.711], [2.02, 12.007, -5.724], [2.023, 3.998, -5.713], [2.0, 8.006, -5.715], [6.003, 10.005, -4.164], [6.003, 2.001, -4.164], [6.003, 6.003, -4.164], [2.001, 10.005, -4.164], [2.001, 2.001, -4.164], [2.001, 6.003, -4.164], [8.004, 10.005, -2.616], [0.0, 2.001, -2.616], [0.0, 6.003, -2.616], [4.002, 10.005, -2.616], [4.002, 2.001, -2.616], [4.002, 6.003, -2.616], [0.0, 0.0, -1.308], [0.0, 4.002, -1.308], [0.0, 8.004, -1.308], [4.002, 12.006, -1.308], [4.002, 4.002, -1.308], [4.002, 8.004, -1.308], [6.003, 0.0, 0.0], [6.003, 4.002, 0.0], [6.003, 8.004, 0.0], [2.001, 12.006, 0.0], [2.001, 4.002, 0.0], [2.001, 8.004, 0.0], [6.003, 10.005, 1.549], [6.003, 2.001, 1.549], [6.003, 6.003, 1.549], [2.001, 10.005, 1.549], [2.001, 2.001, 1.549], [2.001, 6.003, 1.549], [8.004, 10.005, 3.098], [0.0, 2.001, 3.098], [0.0, 6.003, 3.098], [4.002, 10.005, 3.098], [4.002, 2.001, 3.098], [4.002, 6.003, 3.098], [0.0, 0.0, 4.406], [0.0, 4.002, 4.406], [0.0, 8.004, 4.406], [4.002, 12.006, 4.406], [4.002, 4.002, 4.406], [4.002, 8.004, 4.406], [6.002, -0.014, 5.713], [6.003, 4.001, 5.708], [6.003, 7.995, 5.708], [2.002, 11.999, 5.715], [2.002, 4.002, 5.714], [2.003, 7.998, 5.708], [6.004, 1.997, 7.254], [2.004, 9.995, 7.266], [2.01, 2.0, 7.268], [1.992, 6.005, 7.272], [6.0, 5.999, 7.268], [5.992, 9.988, 7.269], [-0.003, 2.011, 8.8], [-0.003, 9.977, 8.806], [3.998, 5.995, 8.814], [4.015, 1.982, 8.816], [7.994, 5.999, 8.828], [3.997, 9.985, 8.834], [0.018, 11.998, 10.069], [4.016, 3.992, 10.116], [4.026, 11.992, 10.136], [0.002, 3.998, 10.139], [3.98, 7.979, 10.145], [7.973, 7.994, 10.146], [1.99, 0.006, 11.388], [6.069, 11.966, 11.419], [2.026, 3.981, 11.416], [5.997, 4.028, 11.45], [5.965, 8.028, 11.473], [1.969, 7.936, 11.464], [6.156, 1.972, 12.949], [1.895, 10.005, 12.925], [2.104, 1.99, 12.997], [5.962, 10.026, 13.092], [5.934, 6.041, 13.062], [1.864, 5.923, 13.06], [4.124, 1.528, 14.738], [3.89, 10.691, 14.727], [0.114, 2.321, 14.848], [0.028, 9.499, 14.831], [7.918, 5.321, 14.84], [3.834, 5.791, 14.936], [5.95, 7.55, 15.544], [5.592, 3.783, 15.625], [1.396, 11.986, 15.61], [2.873, 8.274, 15.661], [2.062, 4.099, 16.34], [6.222, 1.12, 16.588], [5.965, 10.184, 16.637], [0.471, 7.41, 16.713], [3.413, 1.638, 17.465], [3.124, 10.719, 17.529], [7.351, 4.832, 17.602], [0.632, 2.129, 17.819], [4.549, 8.111, 18.004], [0.206, 11.26, 18.043], [4.278, 5.28, 17.811], [5.619, 2.922, 18.784], [1.509, 8.783, 18.85], [1.632, 5.868, 18.8], [5.458, -0.191, 18.975], [2.583, 3.325, 19.696], [6.778, 9.254, 19.527], [2.286, 0.441, 19.865], [6.313, 6.46, 19.658], [7.768, 3.949, 20.322], [3.727, 9.94, 20.261], [7.569, 1.078, 20.415], [3.496, 7.07, 20.483], [0.766, 10.596, 21.314], [4.689, 4.545, 21.174], [0.547, 7.644, 21.268], [4.639, 1.605, 20.97], [5.862, 11.179, 21.87], [1.783, 5.164, 21.866], [1.314, 2.284, 22.334], [5.544, 8.434, 21.992], [3.05, 11.845, 22.806], [6.878, 5.785, 22.628], [2.661, 9.06, 22.874], [6.646, 2.909, 22.831], [-0.27, 0.164, 23.676], [3.935, 6.497, 23.303]]}, "structure_relaxed_in_r2scan": {"lattice_angstrom": [[8.004, 0.0, 0.0], [0.0, 12.006, 0.0], [-3.045, 2.509, 37.927]], "species": ["Au", "Au", "Au", "In", "Au", "In", "In", "Au", "In", "Au", "Au", "Au", "Au", "Au", "Au", "Au", "In", "In", "In", "In", "In", "In", "P", "P", "P", "P", "P", "P", "Ga", "Ga", "Ga", "Ga", "Ga", "Ga", "P", "P", "P", "P", "P", "P", "In", "In", "In", "In", "In", "In", "P", "P", "P", "P", "P", "P", "Ga", "Ga", "Ga", "Ga", "Ga", "Ga", "P", "P", "P", "P", "P", "P", "In", "In", "In", "In", "In", "In", "P", "P", "P", "P", "P", "P", "Ga", "Ga", "Ga", "Ga", "Ga", "Ga", "P", "P", "P", "P", "P", "P", "In", "In", "In", "In", "In", "In", "P", "P", "P", "P", "P", "P", "Ga", "Ga", "Ga", "Ga", "Ga", "Ga", "P", "P", "P", "P", "P", "P", "In", "In", "In", "In", "In", "In", "Au", "Au", "Au", "Au", "Au", "Au", "Au", "In", "In", "In", "In", "Au", "In", "Au", "Au", "Au", "Au", "Au", "Au", "Au", "Au", "In", "In", "Au", "Au", "Au", "Au", "In", "In", "Au", "Au", "Au", "Au", "Au", "Au", "Au", "Au", "In", "In", "Au", "Au", "Au", "Au", "In", "In", "Au", "Au"], "cartesian_positions_angstrom": [[2.768, 6.615, -14.324], [6.901, 12.105, -14.559], [5.288, 2.07, -13.329], [3.425, 4.053, -13.022], [0.398, 2.017, -13.184], [0.297, 6.05, -13.08], [0.038, 9.898, -13.172], [4.836, 9.311, -12.436], [3.812, 11.878, -12.574], [4.723, 6.472, -12.347], [2.141, 8.002, -11.893], [6.343, 4.124, -11.809], [7.05, 7.933, -11.526], [1.181, 3.974, -11.457], [1.285, -0.074, -11.6], [6.485, 0.04, -11.707], [6.007, 10.046, -9.925], [1.975, 6.107, -9.948], [1.954, 9.874, -9.943], [6.003, 5.921, -9.835], [6.088, 2.107, -9.974], [1.991, 1.917, -9.902], [3.981, 10.004, -8.382], [4.043, 2.002, -8.414], [3.964, 6.006, -8.346], [7.986, 9.981, -8.313], [0.008, 6.028, -8.297], [0.005, 2.002, -8.295], [-0.007, -0.011, -7.018], [0.005, 4.006, -7.008], [-0.033, 8.013, -6.988], [4.003, 12.004, -7.068], [3.986, 3.992, -7.054], [3.983, 8.018, -7.039], [5.989, -0.002, -5.722], [5.988, 4.002, -5.726], [5.968, 8.004, -5.705], [2.011, 12.009, -5.728], [2.008, 4.0, -5.713], [1.99, 8.007, -5.713], [6.003, 10.005, -4.164], [6.003, 2.001, -4.164], [6.003, 6.003, -4.164], [2.001, 10.005, -4.164], [2.001, 2.001, -4.164], [2.001, 6.003, -4.164], [8.004, 10.005, -2.616], [0.0, 2.001, -2.616], [0.0, 6.003, -2.616], [4.002, 10.005, -2.616], [4.002, 2.001, -2.616], [4.002, 6.003, -2.616], [0.0, 0.0, -1.308], [0.0, 4.002, -1.308], [0.0, 8.004, -1.308], [4.002, 12.006, -1.308], [4.002, 4.002, -1.308], [4.002, 8.004, -1.308], [6.003, 0.0, 0.0], [6.003, 4.002, 0.0], [6.003, 8.004, 0.0], [2.001, 12.006, 0.0], [2.001, 4.002, 0.0], [2.001, 8.004, 0.0], [6.003, 10.005, 1.549], [6.003, 2.001, 1.549], [6.003, 6.003, 1.549], [2.001, 10.005, 1.549], [2.001, 2.001, 1.549], [2.001, 6.003, 1.549], [8.004, 10.005, 3.098], [0.0, 2.001, 3.098], [0.0, 6.003, 3.098], [4.002, 10.005, 3.098], [4.002, 2.001, 3.098], [4.002, 6.003, 3.098], [0.0, 0.0, 4.406], [0.0, 4.002, 4.406], [0.0, 8.004, 4.406], [4.002, 12.006, 4.406], [4.002, 4.002, 4.406], [4.002, 8.004, 4.406], [6.003, -0.016, 5.715], [6.002, 3.996, 5.714], [6.003, 7.993, 5.712], [2.002, 12.0, 5.72], [2.003, 3.999, 5.721], [2.003, 7.994, 5.716], [6.006, 1.988, 7.257], [2.008, 9.992, 7.27], [2.013, 1.996, 7.275], [1.998, 5.999, 7.282], [6.006, 5.995, 7.27], [5.998, 9.986, 7.271], [-0.001, 1.992, 8.808], [0.001, 9.965, 8.811], [4.009, 5.991, 8.824], [4.02, 1.974, 8.825], [7.998, 5.983, 8.836], [4.004, 9.976, 8.838], [0.018, 11.98, 10.083], [4.031, 3.983, 10.125], [4.025, 11.978, 10.147], [-0.006, 3.975, 10.152], [3.993, 7.975, 10.16], [7.982, 7.98, 10.154], [1.993, -0.016, 11.403], [6.063, 11.951, 11.431], [2.03, 3.963, 11.411], [5.999, 4.009, 11.473], [5.984, 8.003, 11.49], [1.976, 7.932, 11.471], [6.096, 1.939, 12.98], [1.92, 9.987, 12.95], [2.074, 1.977, 12.998], [5.982, 10.004, 13.097], [5.978, 6.026, 13.093], [1.881, 5.909, 13.045], [4.059, 1.571, 14.804], [3.921, 10.698, 14.723], [0.098, 2.302, 14.862], [0.025, 9.516, 14.859], [7.966, 5.298, 14.849], [3.848, 5.719, 14.924], [5.933, 7.501, 15.652], [5.658, 3.752, 15.585], [1.421, 12.005, 15.622], [2.972, 8.245, 15.617], [2.144, 3.993, 16.309], [6.215, 1.129, 16.637], [5.959, 10.144, 16.704], [0.545, 7.411, 16.63], [3.488, 1.614, 17.539], [3.106, 10.671, 17.513], [7.356, 4.92, 17.604], [0.686, 2.112, 17.782], [4.534, 8.159, 18.108], [0.215, 11.24, 18.027], [4.478, 5.314, 17.759], [5.709, 2.948, 18.796], [1.51, 8.721, 18.832], [1.835, 5.792, 18.51], [5.492, -0.222, 19.002], [2.546, 3.351, 19.708], [6.824, 9.294, 19.571], [2.197, 0.466, 19.806], [6.292, 6.541, 19.723], [7.852, 4.145, 20.282], [3.628, 10.042, 20.295], [7.519, 1.258, 20.384], [3.377, 7.102, 20.506], [0.681, 10.767, 21.392], [4.653, 4.618, 21.13], [0.543, 7.659, 21.301], [4.559, 1.642, 20.908], [5.856, 11.283, 21.849], [1.816, 5.18, 21.924], [1.262, 2.324, 22.416], [5.469, 8.546, 21.974], [3.024, 11.863, 22.753], [6.823, 5.845, 22.618], [2.577, 9.057, 22.828], [6.587, 2.962, 22.702], [-0.34, 0.227, 23.762], [3.973, 6.562, 23.314]]}}, {"contact_face": "(010)", "contact_strains_percent": [5.9, -7.0], "area_angstrom2": 96.1, "formula": "Au56Ga24In50P48", "electron_barrier_eV": 1.02, "hole_barrier_eV": 0.71, "interface_energy_J_per_m2": 0.27, "k_mesh": [4, 4, 1], "largest_force_eV_per_angstrom": 0.048, "relaxation_settled": true, "thickest_mixed_layer_angstrom": 0.0, "contact_atoms": 76, "contact_atoms_over_3.6_angstrom_from_the_semiconductors": 56, "structure_from_the_learned_potential": {"lattice_angstrom": [[4.002, 8.004, 0.0], [-8.004, 8.004, 0.0], [-1.486, 1.448, 40.719]], "species": ["In", "Au", "Au", "In", "In", "In", "Au", "Au", "Au", "Au", "In", "Au", "Au", "In", "In", "Au", "In", "Au", "Au", "Au", "Au", "Au", "Au", "Au", "In", "In", "In", "In", "In", "In", "P", "P", "P", "P", "P", "P", "Ga", "Ga", "Ga", "Ga", "Ga", "Ga", "P", "P", "P", "P", "P", "P", "In", "In", "In", "In", "In", "In", "P", "P", "P", "P", "P", "P", "Ga", "Ga", "Ga", "Ga", "Ga", "Ga", "P", "P", "P", "P", "P", "P", "In", "In", "In", "In", "In", "In", "P", "P", "P", "P", "P", "P", "Ga", "Ga", "Ga", "Ga", "Ga", "Ga", "P", "P", "P", "P", "P", "P", "In", "In", "In", "In", "In", "In", "P", "P", "P", "P", "P", "P", "Ga", "Ga", "Ga", "Ga", "Ga", "Ga", "P", "P", "P", "P", "P", "P", "In", "In", "In", "In", "In", "In", "Au", "Au", "Au", "Au", "Au", "Au", "In", "Au", "In", "In", "In", "Au", "Au", "Au", "Au", "Au", "Au", "Au", "Au", "Au", "In", "In", "In", "In", "Au", "Au", "Au", "Au", "Au", "Au", "Au", "Au", "Au", "Au", "Au", "Au", "In", "In", "In", "In", "Au", "Au", "Au", "Au", "Au", "Au", "Au", "Au", "Au", "Au", "Au", "Au"], "cartesian_positions_angstrom": [[-0.781, 10.764, -15.45], [-3.211, 9.16, -15.435], [1.838, 6.607, -14.728], [-2.547, 6.41, -15.167], [1.914, 3.727, -14.763], [-6.786, 8.028, -14.746], [-1.251, 13.594, -15.167], [-1.001, 4.221, -14.435], [-3.338, 11.82, -14.471], [-0.708, 8.256, -14.156], [1.952, 9.517, -13.983], [-3.991, 14.106, -13.018], [0.428, 2.227, -12.838], [0.24, 5.851, -12.585], [-4.019, 9.656, -12.723], [-0.209, 10.715, -12.644], [-4.3, 5.636, -12.541], [-5.582, 12.08, -11.796], [-1.848, 4.089, -11.801], [-2.374, 7.598, -11.816], [-6.118, 7.978, -11.856], [-2.566, 12.008, -11.682], [3.001, 8.18, -11.486], [0.265, 8.236, -11.162], [-1.946, 9.906, -10.049], [2.02, 6.053, -9.937], [-6.038, 10.041, -9.988], [-2.002, 2.208, -9.874], [-6.067, 6.059, -9.907], [-1.997, 5.834, -9.761], [-3.983, 9.971, -8.43], [-0.025, 10.032, -8.331], [0.018, 2.038, -8.328], [0.047, 6.001, -8.295], [-4.059, 5.998, -8.314], [-4.022, 14.025, -8.314], [-4.035, 4.01, -6.996], [-4.001, 8.026, -7.042], [-3.993, 11.972, -7.073], [0.005, 0.027, -7.018], [0.029, 4.008, -6.986], [0.007, 8.026, -7.02], [-2.027, 12.001, -5.712], [-5.996, 8.008, -5.718], [-5.969, 11.999, -5.715], [2.006, 8.012, -5.714], [-2.002, 4.002, -5.717], [-2.001, 8.004, -5.723], [-2.001, 10.005, -4.164], [-6.003, 6.003, -4.164], [-6.003, 10.005, -4.164], [2.001, 6.003, -4.164], [-2.001, 2.001, -4.164], [-2.001, 6.003, -4.164], [0.0, 10.005, -2.616], [-4.002, 6.003, -2.616], [-4.002, 10.005, -2.616], [-4.002, 14.007, -2.616], [0.0, 2.001, -2.616], [0.0, 6.003, -2.616], [-4.002, 4.002, -1.308], [-4.002, 8.004, -1.308], [-4.002, 12.006, -1.308], [0.0, 0.0, -1.308], [0.0, 4.002, -1.308], [0.0, 8.004, -1.308], [-2.001, 12.006, 0.0], [-6.003, 8.004, 0.0], [-6.003, 12.006, 0.0], [2.001, 8.004, 0.0], [-2.001, 4.002, 0.0], [-2.001, 8.004, 0.0], [-2.001, 10.005, 1.549], [-6.003, 6.003, 1.549], [-6.003, 10.005, 1.549], [2.001, 6.003, 1.549], [-2.001, 2.001, 1.549], [-2.001, 6.003, 1.549], [0.0, 10.005, 3.098], [-4.002, 6.003, 3.098], [-4.002, 10.005, 3.098], [-4.002, 14.007, 3.098], [0.0, 2.001, 3.098], [0.0, 6.003, 3.098], [-4.002, 4.002, 4.406], [-4.002, 8.004, 4.406], [-4.002, 12.006, 4.406], [0.0, 0.0, 4.406], [0.0, 4.002, 4.406], [0.0, 8.004, 4.406], [-2.0, 12.005, 5.719], [-6.002, 7.999, 5.703], [-6.003, 12.002, 5.721], [2.003, 7.994, 5.701], [-2.0, 3.993, 5.719], [-2.0, 7.997, 5.699], [-1.995, 9.99, 7.258], [-2.002, 6.007, 7.262], [1.998, 9.984, 7.262], [-6.008, 9.99, 7.266], [-6.002, 6.013, 7.267], [1.998, 6.008, 7.271], [-3.998, 9.979, 8.801], [-3.999, 6.015, 8.814], [-4.002, 14.026, 8.822], [-0.001, 9.964, 8.815], [-0.008, 1.968, 8.816], [-0.007, 6.007, 8.819], [0.014, 11.989, 10.075], [-3.999, 11.995, 10.077], [-3.994, 8.004, 10.149], [-0.008, 3.985, 10.09], [3.999, 8.001, 10.172], [-0.013, 7.985, 10.167], [-1.991, 11.97, 11.352], [2.002, 3.966, 11.365], [-5.984, 8.018, 11.482], [-2.001, 3.999, 11.379], [-2.015, 7.991, 11.514], [1.984, 7.984, 11.499], [-5.955, 5.948, 12.937], [-5.938, 10.047, 13.036], [-2.113, 5.942, 13.039], [-1.983, 10.046, 13.032], [-2.067, 2.04, 13.003], [1.943, 5.914, 12.997], [-3.957, 13.278, 14.599], [-3.98, 10.371, 14.851], [-0.025, 2.588, 14.718], [-0.061, 5.45, 14.768], [-4.071, 5.423, 14.816], [0.0, 10.528, 14.813], [-8.058, 7.932, 15.148], [2.007, 3.993, 16.063], [-4.618, 7.866, 15.883], [-1.988, 3.996, 16.25], [-0.11, 7.98, 15.75], [-2.058, 11.876, 16.191], [-2.396, 9.102, 17.069], [2.192, 7.609, 17.25], [-6.813, 7.971, 17.636], [-4.277, 5.458, 17.705], [0.206, 2.63, 17.654], [-1.62, 6.454, 17.682], [0.102, 10.475, 17.706], [-4.061, 13.408, 17.426], [-3.802, 7.749, 19.333], [-2.347, 11.13, 19.128], [0.883, 5.318, 18.49], [-1.181, 1.117, 19.535], [0.189, 8.039, 19.212], [-1.806, 3.992, 19.175], [-2.344, 13.875, 19.586], [-4.967, 10.088, 18.058], [-1.208, 6.292, 20.897], [0.294, 10.494, 20.635], [-4.853, 12.331, 19.879], [-6.307, 8.58, 20.478], [-2.086, 9.03, 21.065], [-3.845, 5.256, 20.787], [3.367, 6.778, 21.129], [0.713, 3.217, 20.604], [0.716, 8.109, 22.157], [-1.62, 3.839, 22.283], [-2.035, 14.201, 22.4], [-4.436, 10.4, 21.853], [-3.45, 7.307, 22.841], [-1.743, 11.405, 22.544], [1.195, 5.392, 22.334], [-0.53, 1.258, 22.372], [-1.335, 8.97, 23.927], [-3.77, 4.666, 24.059], [2.618, 7.283, 24.288], [0.815, 3.178, 24.069], [-1.115, 6.108, 23.863], [1.413, 10.036, 24.268], [-4.293, 12.804, 23.33], [-5.897, 8.734, 23.469]]}, "structure_relaxed_in_r2scan": {"lattice_angstrom": [[4.002, 8.004, 0.0], [-8.004, 8.004, 0.0], [-1.448, 1.331, 40.652]], "species": ["In", "Au", "Au", "In", "In", "In", "Au", "Au", "Au", "Au", "In", "Au", "Au", "In", "In", "Au", "In", "Au", "Au", "Au", "Au", "Au", "Au", "Au", "In", "In", "In", "In", "In", "In", "P", "P", "P", "P", "P", "P", "Ga", "Ga", "Ga", "Ga", "Ga", "Ga", "P", "P", "P", "P", "P", "P", "In", "In", "In", "In", "In", "In", "P", "P", "P", "P", "P", "P", "Ga", "Ga", "Ga", "Ga", "Ga", "Ga", "P", "P", "P", "P", "P", "P", "In", "In", "In", "In", "In", "In", "P", "P", "P", "P", "P", "P", "Ga", "Ga", "Ga", "Ga", "Ga", "Ga", "P", "P", "P", "P", "P", "P", "In", "In", "In", "In", "In", "In", "P", "P", "P", "P", "P", "P", "Ga", "Ga", "Ga", "Ga", "Ga", "Ga", "P", "P", "P", "P", "P", "P", "In", "In", "In", "In", "In", "In", "Au", "Au", "Au", "Au", "Au", "Au", "In", "Au", "In", "In", "In", "Au", "Au", "Au", "Au", "Au", "Au", "Au", "Au", "Au", "In", "In", "In", "In", "Au", "Au", "Au", "Au", "Au", "Au", "Au", "Au", "Au", "Au", "Au", "Au", "In", "In", "In", "In", "Au", "Au", "Au", "Au", "Au", "Au", "Au", "Au", "Au", "Au", "Au", "Au"], "cartesian_positions_angstrom": [[-0.764, 10.929, -15.304], [-3.05, 9.146, -15.45], [1.834, 6.616, -14.738], [-2.596, 6.4, -15.132], [1.829, 3.766, -14.822], [-6.79, 8.213, -14.764], [-1.361, 13.719, -15.043], [-1.116, 4.175, -14.433], [-3.427, 11.806, -14.497], [-0.678, 8.246, -14.121], [1.935, 9.492, -13.913], [-3.921, 14.138, -13.098], [0.419, 2.3, -12.82], [0.246, 5.766, -12.622], [-4.003, 9.647, -12.78], [-0.219, 10.686, -12.576], [-4.249, 5.626, -12.511], [-5.506, 12.1, -11.806], [-1.818, 4.031, -11.768], [-2.368, 7.618, -11.734], [-6.151, 8.03, -11.878], [-2.554, 12.009, -11.704], [3.004, 8.154, -11.519], [0.293, 8.167, -11.207], [-1.927, 9.912, -10.049], [1.994, 6.058, -9.942], [-6.009, 10.044, -10.001], [-2.002, 2.141, -9.855], [-6.059, 6.106, -9.936], [-2.0, 5.788, -9.744], [-3.966, 9.974, -8.432], [-0.026, 10.024, -8.318], [0.042, 2.025, -8.338], [0.043, 5.978, -8.279], [-4.069, 5.98, -8.313], [-4.02, 14.021, -8.335], [-4.04, 4.003, -6.989], [-4.003, 8.016, -7.051], [-3.993, 11.973, -7.081], [0.014, 0.015, -7.029], [0.027, 3.987, -6.981], [0.003, 8.012, -7.02], [-2.033, 12.002, -5.71], [-5.994, 8.006, -5.72], [-5.968, 11.997, -5.714], [2.011, 8.01, -5.72], [-2.006, 3.998, -5.714], [-2.006, 8.004, -5.724], [-2.001, 10.005, -4.164], [-6.003, 6.003, -4.164], [-6.003, 10.005, -4.164], [2.001, 6.003, -4.164], [-2.001, 2.001, -4.164], [-2.001, 6.003, -4.164], [0.0, 10.005, -2.616], [-4.002, 6.003, -2.616], [-4.002, 10.005, -2.616], [-4.002, 14.007, -2.616], [0.0, 2.001, -2.616], [0.0, 6.003, -2.616], [-4.002, 4.002, -1.308], [-4.002, 8.004, -1.308], [-4.002, 12.006, -1.308], [0.0, 0.0, -1.308], [0.0, 4.002, -1.308], [0.0, 8.004, -1.308], [-2.001, 12.006, 0.0], [-6.003, 8.004, 0.0], [-6.003, 12.006, 0.0], [2.001, 8.004, 0.0], [-2.001, 4.002, 0.0], [-2.001, 8.004, 0.0], [-2.001, 10.005, 1.549], [-6.003, 6.003, 1.549], [-6.003, 10.005, 1.549], [2.001, 6.003, 1.549], [-2.001, 2.001, 1.549], [-2.001, 6.003, 1.549], [0.0, 10.005, 3.098], [-4.002, 6.003, 3.098], [-4.002, 10.005, 3.098], [-4.002, 14.007, 3.098], [0.0, 2.001, 3.098], [0.0, 6.003, 3.098], [-4.002, 4.002, 4.406], [-4.002, 8.004, 4.406], [-4.002, 12.006, 4.406], [0.0, 0.0, 4.406], [0.0, 4.002, 4.406], [0.0, 8.004, 4.406], [-2.0, 12.009, 5.721], [-6.004, 8.002, 5.706], [-6.004, 12.004, 5.722], [2.0, 7.998, 5.705], [-2.002, 3.998, 5.721], [-2.0, 8.0, 5.705], [-1.994, 9.994, 7.259], [-2.001, 6.008, 7.266], [1.997, 9.988, 7.264], [-6.01, 9.991, 7.267], [-6.005, 6.013, 7.272], [1.994, 6.009, 7.271], [-3.996, 9.984, 8.799], [-3.999, 6.015, 8.819], [-4.008, 14.027, 8.821], [-0.0, 9.967, 8.822], [-0.01, 1.979, 8.819], [-0.006, 6.012, 8.826], [0.01, 11.989, 10.082], [-4.009, 11.997, 10.075], [-3.99, 8.008, 10.149], [-0.008, 3.993, 10.099], [3.99, 8.007, 10.17], [-0.013, 7.988, 10.181], [-2.003, 11.972, 11.351], [2.001, 3.976, 11.367], [-5.989, 8.036, 11.46], [-2.005, 4.007, 11.393], [-2.015, 7.999, 11.521], [1.986, 7.994, 11.509], [-5.95, 5.968, 12.908], [-5.892, 10.051, 13.04], [-2.107, 5.956, 13.056], [-1.982, 10.056, 13.047], [-2.07, 2.047, 13.022], [1.964, 5.92, 13.012], [-3.915, 13.279, 14.618], [-3.967, 10.379, 14.884], [-0.006, 2.611, 14.723], [-0.046, 5.451, 14.769], [-4.096, 5.421, 14.808], [0.001, 10.526, 14.842], [-8.087, 7.945, 15.069], [2.03, 3.996, 16.046], [-4.644, 7.882, 15.896], [-1.974, 4.052, 16.282], [-0.142, 7.97, 15.835], [-2.047, 11.864, 16.229], [-2.442, 9.096, 17.122], [2.213, 7.647, 17.192], [-6.877, 8.028, 17.566], [-4.232, 5.472, 17.665], [0.218, 2.716, 17.664], [-1.599, 6.488, 17.818], [0.084, 10.465, 17.71], [-4.07, 13.409, 17.424], [-3.81, 7.706, 19.363], [-2.35, 11.139, 19.128], [0.94, 5.339, 18.498], [-1.135, 1.132, 19.502], [0.346, 7.984, 19.271], [-1.8, 3.958, 19.215], [-2.326, 13.914, 19.519], [-5.0, 10.068, 18.143], [-1.277, 6.363, 20.887], [0.19, 10.492, 20.605], [-4.784, 12.372, 19.912], [-6.334, 8.607, 20.412], [-2.148, 9.052, 21.081], [-3.871, 5.223, 20.745], [3.386, 6.814, 21.21], [0.79, 3.284, 20.607], [0.728, 8.155, 22.144], [-1.648, 3.864, 22.211], [-2.052, 14.115, 22.33], [-4.521, 10.374, 21.867], [-3.523, 7.305, 22.799], [-1.896, 11.353, 22.648], [1.124, 5.46, 22.338], [-0.535, 1.349, 22.322], [-1.334, 8.927, 23.906], [-3.799, 4.618, 23.94], [2.661, 7.313, 24.243], [1.021, 3.154, 23.993], [-1.201, 6.106, 23.823], [1.408, 10.029, 24.244], [-4.354, 12.782, 23.322], [-5.946, 8.616, 23.427]]}}], "notes_on_the_results": {"notes": ["the search could add or remove atoms at the chemical potentials given, as if from a reservoir, and the interface energy includes what that gained; had the two crystals been their only source, with pure elements left over or the alloy's proportions shifted, the same cells would give 0.46 J/m², or less if those elements reacted in turn", "along (001) this ordered alloy is a stack of pure planes, and the search tried only three of each face's four endings, so which parent compound's layer meets the contact, and a surplus of up to a plane, may come from that limit or from only a slight preference"]}, "run_times": ["structure search with the learned potential PET-MAD, 3 runs (165 to 186 atoms): 656 to 857 s each on 16 vCPUs (AMD EPYC).", "r²SCAN relaxation in our DFT code, 3 runs (165 to 186 atoms): 346 to 464 s each on 16 vCPUs (AMD EPYC).", "r²SCAN single point in our DFT code (186 atoms): 680 s on 60 vCPUs (AMD EPYC).", "r²SCAN single point in our DFT code (165 atoms): 273 s on 16 vCPUs (AMD EPYC).", "r²SCAN single point in our DFT code (178 atoms): 239 s on 60 vCPUs (Intel Xeon)."]}